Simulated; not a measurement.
{"title": "Electromigration: the electrons' wind on Al as it jumps into a vacancy of PtAl", "method": "Plane-wave PAW DFT, at 570 eV with a Fermi–Dirac smearing of 0.1 eV and no spin–orbit coupling, in a cell of 128 sites at the cold lattice. r²SCAN relaxed this named jump's ends, from shaken starts, and its path, by a nudged elastic band of five images that also tried three routes to the side, and searched its start and top for lower electronic states. Other routes through the crystal weren't searched here. On a spline through that band, and with no further relaxation, 11 images gave self-consistent Hamiltonians on 4×4×4 k-points, which the program projected on s, p and d orbitals on 2×2×2. The highest energy is that of a parabola through the top three. The wind is from our own script, and not from that program. It sets each Hamiltonian into the infinite crystal, solves for the scattered waves at the Fermi level (broadened by 0.06 eV) to all orders, fills them as a current would with one relaxation time for all, and sums their work on the atom and its yielding neighbours. Between images it interpolates the Hamiltonians by a cubic, and takes more points of that wherever the force peaks. PBEsol, RPBE and LAK take the same path, scaled to each one's own volume of the crystal, and start from the same spin state. This is a jump in the bulk, whereas atoms in a thin line mostly move along its boundaries and faces. LAK's energies aren't given.", "our tests": "From cells of 64 sites to ones of 108 or 125, r²SCAN's K changed by 1 to 11% for the own atoms of Al, Cu and Mo, by 9 µΩ·cm (over half of a value near zero) for Rh's, and by 40% for Ni in NiAl. From about 100 sites to twice as many, it changed by 7% for that jump and by 4% for one of Al in CuAl2. Twice as many images changed it by 2% or less for Mn in Cu and Nb in Al3Nb, by 3 and 12 µΩ·cm (17% and nearly all, of values near zero) for Ir in IrAl and Rh in RhSi, and by 6 to 48% for Co in Cu, Rh, Ir, W and Co2Si, whose electronic state seems to switch on the way. A band of 11 images changed it by at most 5% in five crooked jumps, and twice the broadening raised Mo's by 11%. On unrelaxed jumps in PBEsol, a rough second route through the program's own linear response gave the force at the top within about 15% in Cu and Al and 35% in Mo. The single relaxation time is untested, and matters most where electrons and holes nearly cancel.", "lab check": "This method missed its lab check. Against 14 firmly measured effective charges times resistivities, nearly all in noble or simple metals, the main method had the wrong sign in 1 (sodium, whose cold cell distorted), and erred by a factor of 1.7 on average, with a wrong sign counted as tenfold. Against 14 less certain ones it had the wrong sign in 4, and the factor was 3.3. In transition metals its sign was wrong in 3 of 4. Most measurements include the direct force, and laboratories differ severalfold. We found none for Ru, Mo, Rh, Ir, W or a compound.", "host": {"formula": "PtAl", "structure": "B20", "space group": "P2_13 (198)", "a, b and c in r²SCAN, Å": [4.88, 4.88, 4.88]}, "jump": {"sites": "from the Al site to another", "length, Å": 3.02, "in units of a, b and c": [-0.19, 0.31, 0.5], "its path, in r²SCAN": "With its copies this jump leads through the whole crystal."}, "result": {"about": "K is the current's work over the whole jump, divided by the jump's length, the charge e and the current density. It's negative where the atom is pushed along the electrons' flow, towards the anode, and K over the metal's resistivity is the wind's part of this jump's effective charge Z*. The field's direct force isn't in it. An element's measured Z* combines all the jumps that carry it through the crystal, and a solute's also has the flow of vacancies around it.", "the wind's coefficient K, in µΩ·cm, for a current along the jump": {"r²SCAN": -32, "PBEsol": -24, "RPBE": -28, "LAK": -44}, "K with the Fermi level 0.05 eV lower and higher, in r²SCAN": [-27, -32], "direction": "As calculated, with the current along the jump, the wind pushes it along the electrons' flow in each method, and their range is 62% of their mean. K's real sign may be the opposite, since this method often had the wrong sign against the few, uncertain measurements in transition metals.", "the size of its mean force at 10 MA/cm², in r²SCAN, eV/µm": 0.032, "the highest energy over the start, with no current, eV": {"r²SCAN": 1.03, "PBEsol": 1.07, "RPBE": 0.96}, "rates": {"about": "The common logarithm of (kT/h) exp(−E/kT), per second, for this jump once the vacancy is there, with the highest energy as E. The prefactor is assumed, so it may be a power of ten or two off. In our tests, larger cells changed such barriers by up to 7%, or by up to about 2.5 powers of ten at 105 °C.", "105 °C": {"r²SCAN": -0.8, "PBEsol": -1.4, "RPBE": 0.1}, "400 °C": {"r²SCAN": 5.4, "PBEsol": 5.1, "RPBE": 6.0}}}, "along the path, in r²SCAN": {"the atom's progress along the jump at each image, Å": [0.08, 0.33, 0.6, 0.9, 1.2, 1.52, 1.83, 2.14, 2.43, 2.7, 2.95], "energy at each image, eV": [0.0, 0.14, 0.46, 0.78, 0.98, 1.03, 0.96, 0.76, 0.45, 0.14, 0.0], "K in each stretch between images, µΩ·cm": [93, 34, -44, -100, -115, -113, -77, -18, 26, 32], "its nearest atoms in r²SCAN, Å": {"at the start": ["1 Pt at 2.56", "1 Pt at 2.58", "1 Pt at 2.60", "1 Pt at 2.61", "1 Pt at 2.62", "2 Pt at 2.66", "1 Al at 2.94", "2 Al at 3.00", "1 Al at 3.05", "1 Al at 3.07"], "at the top": ["1 Pt at 2.34", "1 Pt at 2.39", "1 Pt at 2.48", "1 Al at 2.54", "1 Pt at 2.64", "1 Pt at 2.72"]}, "the whole defect's resistivity, µΩ·cm per at.%": {"by our script, with Ziman's formula, along the jump": {"at the start": 156.0, "at the middle image": 122.0}}}, "series": ["The electrons' wind on the host atoms in conductors for wiring"], "structures, in r²SCAN": {"crystal": {"primitive vectors, Å": [[4.8798, 0.0, 0.0], [0.0, 4.8798, 0.0], [0.0, 0.0, 4.8798]], "atoms, Å": ["Al 4.1192 4.1192 4.1192", "Al 3.2006 0.7606 1.6793", "Al 1.6793 3.2006 0.7606", "Al 0.7606 1.6793 3.2006", "Pt 0.756 0.756 0.756", "Pt 1.684 4.1239 3.1959", "Pt 3.1959 1.684 4.1239", "Pt 4.1239 3.1959 1.684"], "supercell, in primitive vectors": [[2, 0, 2], [0, 2, 2], [0, -2, 2]]}, "the jump's two sites, Å": [[4.1192, 4.1192, 4.1192], [3.2006, 5.6405, 6.5591]], "the atom and its nearest at the start, from its first site": ["Al -0.022 0.03 0.075", "Pt -0.93 2.425 0.012", "Pt 1.509 1.51 1.538", "Pt 0.01 -0.96 2.481", "Pt -2.434 0.011 -0.912", "Pt -0.922 -2.43 0.012", "Pt 2.441 0.008 -0.918", "Pt 0.004 -0.913 -2.413", "Al -2.397 -0.875 1.55", "Al 2.425 -0.911 1.525", "Al 1.504 2.432 -0.884", "Al -0.92 1.53 -2.419", "Al 1.519 -2.433 -0.912", "Pt -3.4 1.481 1.511", "Pt 1.53 -3.378 1.514", "Pt 1.513 1.52 -3.352", "Al -3.351 2.438 -0.903", "Al -0.918 -3.353 2.442", "Al -3.354 -2.432 -0.915", "Al -2.435 -0.914 -3.352", "Al -0.919 -3.349 -2.435"], "the atom and its nearest at the top, from its first site": ["Al -0.758 0.684 1.127", "Pt -0.969 2.663 -0.102", "Pt 0.015 -1.07 2.547", "Pt 1.545 1.541 1.465", "Al -2.533 -1.079 1.576", "Pt -2.385 0.008 -0.842", "Pt -3.334 1.483 1.483", "Pt -2.405 0.011 3.905", "Pt -0.907 -2.436 0.031", "Al 1.496 2.417 -0.913", "Al 2.368 -0.887 1.488", "Pt -0.001 3.97 2.436", "Al -0.902 1.499 -2.403", "Al -2.42 3.945 1.543", "Al -3.378 2.445 -0.939", "Al -0.031 0.032 4.847", "Pt 2.485 0.042 -0.931", "Al 1.444 2.416 3.912", "Pt 0.008 -0.902 -2.424", "Al -3.3 2.409 3.91", "Pt -0.952 2.45 4.919"]}, "run_times": ["r²SCAN relaxation of the perfect crystal (8 atoms): 20 s on 8 vCPUs (Intel Xeon).", "r²SCAN relaxations and nudged elastic band in the DFT code (127 atoms): 4,018 s on 16 vCPUs (AMD EPYC).", "r²SCAN single points along a jump, with their models in local orbitals, in the DFT code (127 atoms): 8,216 s on 32 vCPUs (AMD EPYC 9755).", "PBEsol stresses of the perfect crystal, for its volume, in the DFT code (8 atoms): 42 s on 8 vCPUs (AMD EPYC).", "PBEsol single points along a jump, with their models in local orbitals, in the DFT code (127 atoms): 3,478 s on 32 vCPUs (AMD EPYC).", "RPBE stresses of the perfect crystal, for its volume, in the DFT code (8 atoms): 42 s on 8 vCPUs (AMD EPYC).", "RPBE single points along a jump, with their models in local orbitals, in the DFT code (127 atoms): 6,337 s on 32 vCPUs (AMD EPYC 9755).", "LAK stresses of the perfect crystal, for its volume, in the DFT code (8 atoms): 61 s on 8 vCPUs (AMD EPYC).", "LAK single points along a jump, with their models in local orbitals, in the DFT code (127 atoms): 12,769 s on 32 vCPUs (Intel Xeon).", "r²SCAN residual resistivity in the DFT code (127 atoms): 1,178 s on 16 vCPUs (Intel Xeon 6975P-C)."]}